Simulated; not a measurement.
{"series": "Permittivity and gap: perovskite SrTiO₃ with 1 La for Sr and 1 Al for Ti in 4 formula units, in the lowest arrangement found, as a (hkl) film at 0% biaxial strain", "what_changes": "the film's plane", "about": "These values are gathered from the members' own records, and the series may have further members that aren't given here. A pair of members is compared in the methods that have both. The methods disagree on it if two put it in opposite orders, each by more than any stated margin, and it's otherwise too close to tell if one is within that margin. Signs are counted likewise. A percentage is null where the mean size is within the margin. Agreement between methods doesn't show that they're right.", "quantities": [{"quantity": "1000 over the static permittivity normal to the film", "methods_and_checks": ["DFT in VASP at 0 K, in small ordered cells, from structures that the learned potential PET-MAD proposed. Each functional has its own relaxations. A ferroelectric cell's permittivity is that of one frozen domain. So a dopant or strain that makes it more polar can lower it here, and yet raise it at room temperature, by bringing the Curie point nearer. No such permittivity has a check against measurements. Of the checks against measurements that bear on such cells, r²SCAN+rVV10 passed 2 and missed 4, as the members' records say. It missed the check of changes with doping and alloying. A doped cell is one arrangement in one shape of cell, either of which can decide the sign of a change. Undoped SrTiO₃ is slightly ferroelectric here in r²SCAN+rVV10 and PBEsol, but not in the LDA, so a change that undoes this can raise its permittivity. The real crystal isn't polar even when cold, because of its ions' quantum motion, which is left out here."], "members": [{"member": "(001)", "note": "As the cell repeats, its added La and Al atoms form endless rows of sites under 4 Å apart. By formal charges, its ions' shifts give a polarisation in µC/cm² of 1.4 in r²SCAN+rVV10, 4.4 in PBEsol and 2.4 in the LDA. Its own record lists a doubt.", "r²SCAN+rVV10": 16.5, "PBEsol": 15.0, "LDA": 18.5}, {"member": "(110)", "note": "As the cell repeats, its added La and Al atoms form endless rows of sites under 4 Å apart. By formal charges, its ions' shifts give a polarisation in µC/cm² of 1.1 in r²SCAN+rVV10, 4.1 in PBEsol and 2.3 in the LDA. Its own record lists a doubt.", "r²SCAN+rVV10": 5.4, "PBEsol": 8.5, "LDA": 10.2}, {"member": "(111)", "note": "As the cell repeats, its added La and Al atoms form endless rows of sites under 4 Å apart. By formal charges, its ions' shifts give a polarisation in µC/cm² of 0.7 in r²SCAN+rVV10, 3.9 in PBEsol and 1.5 in the LDA. Its own record lists a doubt.", "r²SCAN+rVV10": 7.9, "PBEsol": 9.9, "LDA": 11.1}], "agreement": {"margin": 0.4, "all methods": {"on_each_member's_sign": {"agree": 3, "disagree": 0}, "on_each_pair's_order": {"agree": 3, "disagree": 0}}, "PBEsol against r²SCAN+rVV10": {"on_each_member's_sign": {"agree": 3, "disagree": 0}, "on_each_pair's_order": {"agree": 3, "disagree": 0}, "mean_difference": 1.2, "mean_absolute_difference_as_percent_of_the_mean_size": 22.1, "mean_absolute_difference_in_changes_between_members_as_percent_of_their_mean_size": 41.4}, "LDA against r²SCAN+rVV10": {"on_each_member's_sign": {"agree": 3, "disagree": 0}, "on_each_pair's_order": {"agree": 3, "disagree": 0}, "mean_difference": 3.33, "mean_absolute_difference_as_percent_of_the_mean_size": 33.6, "mean_absolute_difference_in_changes_between_members_as_percent_of_their_mean_size": 25.2}}}, {"quantity": "1000 over the mean static permittivity", "methods_and_checks": ["DFT in VASP at 0 K, in small ordered cells, from structures that the learned potential PET-MAD proposed. Each functional has its own relaxations. A ferroelectric cell's permittivity is that of one frozen domain. So a dopant or strain that makes it more polar can lower it here, and yet raise it at room temperature, by bringing the Curie point nearer. No such permittivity has a check against measurements. Of the checks against measurements that bear on such cells, r²SCAN+rVV10 passed 2 and missed 4, as the members' records say. It missed the check of changes with doping and alloying. A doped cell is one arrangement in one shape of cell, either of which can decide the sign of a change. Undoped SrTiO₃ is slightly ferroelectric here in r²SCAN+rVV10 and PBEsol, but not in the LDA, so a change that undoes this can raise its permittivity. The real crystal isn't polar even when cold, because of its ions' quantum motion, which is left out here."], "members": [{"member": "(001)", "note": "As the cell repeats, its added La and Al atoms form endless rows of sites under 4 Å apart. By formal charges, its ions' shifts give a polarisation in µC/cm² of 1.4 in r²SCAN+rVV10, 4.4 in PBEsol and 2.4 in the LDA. Its own record lists a doubt.", "r²SCAN+rVV10": 6.4, "PBEsol": 8.7, "LDA": 10.3}, {"member": "(110)", "note": "As the cell repeats, its added La and Al atoms form endless rows of sites under 4 Å apart. By formal charges, its ions' shifts give a polarisation in µC/cm² of 1.1 in r²SCAN+rVV10, 4.1 in PBEsol and 2.3 in the LDA. Its own record lists a doubt.", "r²SCAN+rVV10": 7.3, "PBEsol": 9.2, "LDA": 11.6}, {"member": "(111)", "note": "As the cell repeats, its added La and Al atoms form endless rows of sites under 4 Å apart. By formal charges, its ions' shifts give a polarisation in µC/cm² of 0.7 in r²SCAN+rVV10, 3.9 in PBEsol and 1.5 in the LDA. Its own record lists a doubt.", "r²SCAN+rVV10": 7.6, "PBEsol": 8.8, "LDA": 10.5}], "agreement": {"margin": 0.3, "all methods": {"on_each_member's_sign": {"agree": 3, "disagree": 0}, "on_each_pair's_order": {"agree": 1, "disagree": 0, "too_close_to_tell": 2}}, "PBEsol against r²SCAN+rVV10": {"on_each_member's_sign": {"agree": 3, "disagree": 0}, "on_each_pair's_order": {"agree": 1, "disagree": 0, "too_close_to_tell": 2}, "mean_difference": 1.8, "mean_absolute_difference_as_percent_of_the_mean_size": 25.4, "mean_absolute_difference_in_changes_between_members_as_percent_of_their_mean_size": 91.7}, "LDA against r²SCAN+rVV10": {"on_each_member's_sign": {"agree": 3, "disagree": 0}, "on_each_pair's_order": {"agree": 1, "disagree": 0, "too_close_to_tell": 2}, "mean_difference": 3.7, "mean_absolute_difference_as_percent_of_the_mean_size": 52.1, "mean_absolute_difference_in_changes_between_members_as_percent_of_their_mean_size": 116.7}}}, {"quantity": "the permittivity between fields of ±1 MV/cm normal to the film", "methods_and_checks": ["DFT in VASP at 0 K, in small ordered cells, from structures that the learned potential PET-MAD proposed. Each functional has its own relaxations. Of the checks against measurements that bear on such cells, r²SCAN+rVV10 passed none and missed 1, as the members' records say. A doped cell is one arrangement in one shape of cell, either of which can decide the sign of a change."], "members": [{"member": "(001)", "note": "As the cell repeats, its added La and Al atoms form endless rows of sites under 4 Å apart. Its own record lists a doubt.", "r²SCAN+rVV10": 60.0, "PBEsol": 65.4, "LDA": 53.8}, {"member": "(110)", "note": "As the cell repeats, its added La and Al atoms form endless rows of sites under 4 Å apart. The field switches it in PBEsol and the LDA. Its own record lists a doubt.", "r²SCAN+rVV10": 115.0, "PBEsol": 144.0, "LDA": 112.0}, {"member": "(111)", "note": "As the cell repeats, its added La and Al atoms form endless rows of sites under 4 Å apart. The field switches it in PBEsol. Its own record lists a doubt.", "r²SCAN+rVV10": 98.8, "PBEsol": 125.0, "LDA": 89.3}], "agreement": {"margin": 3.4, "all methods": {"on_each_member's_sign": {"agree": 3, "disagree": 0}, "on_each_pair's_order": {"agree": 3, "disagree": 0}}, "PBEsol against r²SCAN+rVV10": {"on_each_member's_sign": {"agree": 3, "disagree": 0}, "on_each_pair's_order": {"agree": 3, "disagree": 0}, "mean_difference": 20.2, "mean_absolute_difference_as_percent_of_the_mean_size": 22.1, "mean_absolute_difference_in_changes_between_members_as_percent_of_their_mean_size": 42.9}, "LDA against r²SCAN+rVV10": {"on_each_member's_sign": {"agree": 3, "disagree": 0}, "on_each_pair's_order": {"agree": 3, "disagree": 0}, "mean_difference": -6.23, "mean_absolute_difference_as_percent_of_the_mean_size": 6.8, "mean_absolute_difference_in_changes_between_members_as_percent_of_their_mean_size": 11.8}}}, {"quantity": "the gap, in eV", "methods_and_checks": ["DFT in VASP at 0 K, in small ordered cells, from structures that the learned potential PET-MAD proposed. Each functional has its own relaxations, but for the hybrids and any G₀W₀, which are on the r²SCAN+rVV10 structures. Of the checks against measurements that bear on such cells, HSE06 passed 1 and missed none, as the members' records say. A doped cell is one arrangement in one shape of cell, either of which can decide the sign of a change."], "members": [{"member": "(001)", "note": "As the cell repeats, its added La and Al atoms form endless rows of sites under 4 Å apart. Its own record lists a doubt.", "r²SCAN+rVV10": 2.36, "PBEsol": 2.04, "LDA": 2.02, "HSE06": 3.49, "dielectric-dependent hybrid": 3.56}, {"member": "(110)", "note": "As the cell repeats, its added La and Al atoms form endless rows of sites under 4 Å apart. Its own record lists a doubt.", "r²SCAN+rVV10": 2.37, "PBEsol": 2.04, "LDA": 2.03, "HSE06": 3.51, "dielectric-dependent hybrid": 3.57}, {"member": "(111)", "note": "As the cell repeats, its added La and Al atoms form endless rows of sites under 4 Å apart. Its own record lists a doubt.", "r²SCAN+rVV10": 2.36, "PBEsol": 2.04, "LDA": 2.03, "HSE06": 3.5, "dielectric-dependent hybrid": 3.57}], "agreement": {"margin": 0.02, "all methods": {"on_each_member's_sign": {"agree": 3, "disagree": 0}, "on_each_pair's_order": {"agree": 0, "disagree": 0, "too_close_to_tell": 3}}, "PBEsol against r²SCAN+rVV10": {"on_each_member's_sign": {"agree": 3, "disagree": 0}, "on_each_pair's_order": {"agree": 0, "disagree": 0, "too_close_to_tell": 3}, "mean_difference": -0.323, "mean_absolute_difference_as_percent_of_the_mean_size": 13.7, "mean_absolute_difference_in_changes_between_members_as_percent_of_their_mean_size": null}, "LDA against r²SCAN+rVV10": {"on_each_member's_sign": {"agree": 3, "disagree": 0}, "on_each_pair's_order": {"agree": 0, "disagree": 0, "too_close_to_tell": 3}, "mean_difference": -0.337, "mean_absolute_difference_as_percent_of_the_mean_size": 14.2, "mean_absolute_difference_in_changes_between_members_as_percent_of_their_mean_size": null}, "HSE06 against r²SCAN+rVV10": {"on_each_member's_sign": {"agree": 3, "disagree": 0}, "on_each_pair's_order": {"agree": 0, "disagree": 0, "too_close_to_tell": 3}, "mean_difference": 1.14, "mean_absolute_difference_as_percent_of_the_mean_size": 48.1, "mean_absolute_difference_in_changes_between_members_as_percent_of_their_mean_size": null}, "dielectric-dependent hybrid against r²SCAN+rVV10": {"on_each_member's_sign": {"agree": 3, "disagree": 0}, "on_each_pair's_order": {"agree": 0, "disagree": 0, "too_close_to_tell": 3}, "mean_difference": 1.2, "mean_absolute_difference_as_percent_of_the_mean_size": 50.9, "mean_absolute_difference_in_changes_between_members_as_percent_of_their_mean_size": null}}}]}